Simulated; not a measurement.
{"formula": "Lu3PO3", "space_group": "C2/m", "property": "electric field gradients and quadrupole couplings", "method": {"name": "r²SCAN", "program": "dft", "known_error": "In our tests on 74 crystals, 83 quadrupole couplings of various elements lay typically 10% from the measured ones, and within 25% four times in five, though small ones can be far off."}, "notes": ["The gradients are for atoms at rest. Vzz is the tensor's principal value of largest size. A coupling is the size of eQVzz/h, for the isotope's tabulated quadrupole moment Q (Stone, IAEA, INDC(NDS)-0833, 2021). A site's number counts its element's sites in the structure's order.", "Spin–orbit coupling is left out, which can move the gradients at and beside Lu. In our tests it moved some heavy elements' by next to nothing, and Bi's in Bi₂Se₃ by over half.", "The remaining notes are on the crystal's structure and ground state.", "The gap in r²SCAN is typically 20 to 30% too narrow, by our tests."], "caution": "Some of these results are doubtful; see the notes after them.", "values": {"sites": {"Lu1": {"Vzz_1e21_V_per_m2": 23.2, "asymmetry": 0.52, "isotope": "175Lu", "quadrupole_coupling_size_MHz": 1957, "highest_NQR_line_MHz": 408}, "Lu2": {"Vzz_1e21_V_per_m2": 20.1, "asymmetry": 0.6, "isotope": "175Lu", "quadrupole_coupling_size_MHz": 1696, "highest_NQR_line_MHz": 350}, "Lu3": {"Vzz_1e21_V_per_m2": 26.8, "asymmetry": 0.87, "isotope": "175Lu", "quadrupole_coupling_size_MHz": 2265, "highest_NQR_line_MHz": 446}, "P": {"Vzz_1e21_V_per_m2": 1.12, "asymmetry": 0.38}, "O1": {"Vzz_1e21_V_per_m2": 1.83, "asymmetry": 0.37, "Vzz_axis": "along c", "isotope": "17O", "quadrupole_coupling_size_MHz": 1.13, "highest_NQR_line_MHz": 0.331}, "O2": {"Vzz_1e21_V_per_m2": 2.23, "asymmetry": 0.69, "Vzz_axis": "along a", "isotope": "17O", "quadrupole_coupling_size_MHz": 1.38, "highest_NQR_line_MHz": 0.384}, "O3": {"Vzz_1e21_V_per_m2": -0.59, "asymmetry": 0.87, "Vzz_axis": "at 66° to its shortest bond (to Lu)", "isotope": "17O", "quadrupole_coupling_size_MHz": 0.365, "highest_NQR_line_MHz": 0.099}}}, "structure": {"cell": {"a": 12.49, "b": 3.599, "c": 11.309, "beta": 118.66}, "sites": [["Lu", "4i", 0.112, 0, 0.4418], ["Lu", "4i", 0.1253, 0, 0.8895], ["Lu", "4i", 0.3278, 0, 0.7849], ["P", "4i", 0.3828, 0, 0.3162], ["O", "4i", 0.0676, 0, 0.1981], ["O", "4i", 0.3102, 0, 0.589], ["O", "4i", 0.3361, 0, 0.9853]], "relaxed_in": "r²SCAN", "starting_structure": "a guess, made by putting other elements into a known structure and scaling its cell"}, "ground_state": {"method": "r²SCAN", "program": "dft", "energy_above_hull_meV_per_atom": 110, "magnetic_order": "none"}, "notes_on_the_results": {"notes": ["By Löwdin's projections, O1's p orbital along the axis of Vzz holds 1.65 electrons, and the two across it 1.67 each on average; O2's p orbital along the axis of Vzz holds 1.63 electrons, and the two across it 1.67 each on average; O3's p orbital along the axis of Vzz holds 1.67 electrons, and the two across it 1.66 each on average. These counts move charge from anions to cations, so they compare only between sites with like neighbours, and to about 0.03 electron. In our tests an imbalance of under 0.2 electron followed the gradient poorly.", "Where the asymmetry is near 1, Vzz's sign and axis say little."]}, "run_times": {"this_property": ["r²SCAN single point with electric field gradients (14 atoms, 225 k-points): 20 s on 16 vCPUs (Intel Xeon).", "r²SCAN single point (14 atoms, 225 k-points): 26 s on 16 vCPUs (Intel Xeon).", "Together these used 12 vCPU-minutes."]}}